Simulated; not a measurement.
{"what": "The passage of one Y atom through monolayer 1H-WS₂ with two neighbouring empty S columns.", "series": ["Metals through monolayer 1H-WS₂ with two neighbouring empty S columns (the metal changes)", "Y through openings in monolayer 1H-WS₂ (the opening changes)"], "method": "Plane-wave PAW DFT in our DFT code, with a smooth cutoff about 330 eV, Gaussian smearing of 0.01 eV, a dipole correction and a search for lower electronic states at each minimum and top. Structures, and every value that names no other method, are from r²SCAN+rVV10 on Γ alone, at its own lattice constant. The values of HSE06+rVV10, rev-vdW-DF2, RPBE are single points at those structures, and not their own minima or saddles. HSE06's rVV10 has our DFT code's own fitted damping. RPBE has no dispersion. Each value under energies includes the change that r²SCAN+rVV10 gave on a Γ-centred 3×3 k-mesh. The periodic cell is neutral, with one guest, and the sheet free-standing, with no substrate, metal film or field. Energies are static, with no zero-point or thermal terms, and with collinear spin and no spin–orbit coupling.", "search": "The learned potential PET-MAD-S 1.6 proposed the structures: it dropped the atom on up to ten spots of each face (or of one, where they're alike) and put it at 16 random places in the sheet, all within 3.0 Å of the defect's middle, and relaxed 9 ways through, of which 1 had its minima relaxed in DFT. The minima and tops given here were then relaxed in r²SCAN+rVV10, with every atom free and the cell fixed, the tops by a climbing elastic band. The atom was also dropped into the widest channel in r²SCAN+rVV10 itself. The path is the lowest over all those hops, which may be joined through copies by symmetry. Hops that looked far lower than the highest weren't climbed. No path was tried on which the atom stays behind in place of one of the sheet's, so a lower route may exist.", "lab_check": "The barriers are unchecked, as we found no measured one for a metal's passage through a known opening. Against related measurements, mostly on supported sheets or bulk crystals, r²SCAN+rVV10 missed two of our marks. Taking a top under the free atom's energy plus 0.3 eV as passable, it gave 4 of 5 reported outcomes (3 of them inferred with DFT's help), but not the only one that was blocked, Au at bilayer silica. For K on graphene it gave a binding 46% (0.46 eV) stronger, and a height just over 7% lower, than those on graphite, against marks of 25% and 7%. It met our marks on 6 bond lengths in graphene's holes (1.2% off on average; 4 are EXAFS fits of N-doped carbon powders) and on adatoms' sites and magnetism (5 of 6 right, but not Co's site).", "known_errors": "The search can miss a lower path or minimum. A second one, with other random starts and twice the effort, moved 5 of 58 random cases' barriers by over 0.1 eV: one down by 0.4 eV (53%), and four up by 8 to 14%. Another learned potential led DFT to a barrier over 0.1 eV lower in 2 of 27 (by 4 to 5%), and to such a deeper minimum in 1 of 28 (by 7% of its binding). Cells about twice as large moved 10 barriers by 0.05 eV on average (1.5% of their mean, but 45% of the smallest), and their binding energies by up to 7%, though the cases that depend most on the k-mesh weren't among them. In 4 cases VASP, on the same structures, differed by up to 0.02 eV in the barrier (at most 8%) and up to 0.13 eV in the binding energy (29% of that one).", "definitions": "A minimum counts if the guest has pulled none of the sheet's atoms from its place and lies within 3.8 Å of the defect's axis, or else only where no other was found. A landing is the lowest such one that an atom dropped from that side relaxed into, which can lie within the sheet, or at which the proposed paths stopped at over 2.1 Å from the middle on that side, if the way from there has the same top. A barrier is the path's top over that landing, so it leaves out the energy to get away again afterwards. The binding energy is the free atom's and the empty sheet's, less that of the deepest minimum that counts, which needn't lie on the path. A height is over the sheet's middle plane, as that lies about the atom. The solid metal is hcp Y.", "empty_sheet": {"cell": "W27S50", "unstrained_lattice_constant_A": 3.17, "faces_are_alike": true, "widest_straight_channel_radius_to_the_nuclei_A": 1.65, "cell_moment_muB": {"r²SCAN+rVV10": 0.0, "HSE06+rVV10": 0.0, "rev-vdW-DF2": 0.0, "RPBE": 0.0}, "highest_filled_and_lowest_empty_level_from_the_upper_vacuum_eV": {"r²SCAN+rVV10": [-5.85, -5.03], "HSE06+rVV10": [-6.12, -4.89]}, "about": "This is the lowest form that was found from starts near the plain cut. One whose atoms have hopped to other sites could be lower.", "largest_move_as_the_opening_relaxed_A": 0.28}, "free_atom_moment_muB": {"r²SCAN+rVV10": 1.0, "HSE06+rVV10": 1.0, "rev-vdW-DF2": 1.0, "RPBE": 1.0}, "outcome": "A trap lies on the path, out of which the atom has to climb about 4.0 eV in r²SCAN+rVV10, more than the barrier from above.", "energies": {"barrier_from_above_eV": {"r²SCAN+rVV10": 3.66, "HSE06+rVV10": 3.54, "rev-vdW-DF2": 3.77, "RPBE": 4.02}, "binding_energy_eV": {"r²SCAN+rVV10": 5.6, "HSE06+rVV10": 5.87, "rev-vdW-DF2": 5.26, "RPBE": 4.47}, "top_over_the_free_atom_eV": {"r²SCAN+rVV10": -1.93, "HSE06+rVV10": -2.32, "rev-vdW-DF2": -1.49, "RPBE": -0.44}, "deepest_minimum_over_the_solid_metal_eV": {"r²SCAN+rVV10": -1.26}, "top_over_the_solid_metal_eV": {"r²SCAN+rVV10": 2.4}, "deepest_minimum_over_an_adatom_on_the_perfect_sheet_eV": {"r²SCAN+rVV10": -3.62, "HSE06+rVV10": -4.03, "rev-vdW-DF2": -3.34, "RPBE": -3.23}, "top_over_an_adatom_on_the_perfect_sheet_eV": {"r²SCAN+rVV10": 0.04, "HSE06+rVV10": -0.48, "rev-vdW-DF2": 0.43, "RPBE": 0.79}}, "agreement": {"barrier_from_above": "The 4 functionals span 0.48 eV (13% of r²SCAN+rVV10's value), and agree on the sign.", "binding_energy": "The 4 functionals span 1.40 eV (25% of r²SCAN+rVV10's value), and agree on the sign.", "top_over_the_free_atom": "The 4 functionals span 1.88 eV (97% of r²SCAN+rVV10's value), and agree on the sign."}, "landing_from_above": {"height_A": 2.28, "nearest_neighbours_A": {"S": [2.72, 2.8], "W": [2.83, 2.98, 3.18, 3.7]}, "guest_hirshfeld_moment_muB": 0.07, "guest_bader_charge_e": 1.64, "largest_move_of_a_sheet_atom_A": 0.45, "cell_moment_muB": {"r²SCAN+rVV10": 1.0, "HSE06+rVV10": 1.0, "rev-vdW-DF2": 1.0, "RPBE": 1.0}, "highest_filled_and_lowest_empty_level_from_the_upper_vacuum_eV": {"r²SCAN+rVV10": [-4.66, -4.25], "HSE06+rVV10": [-4.9, -4.11]}}, "top_of_the_path": {"height_A": 0.66, "nearest_neighbours_A": {"S": [2.71, 2.77, 2.83], "W": [2.76, 2.79, 3.11, 3.12]}, "guest_hirshfeld_moment_muB": 0.04, "guest_bader_charge_e": 1.67, "sheet_bonds_opened": ["S–W from 2.51 to 5.51 Å", "S–W from 2.51 to 5.42 Å"], "sheet_bonds_made": ["S–W from 3.65 to 2.41 Å", "S–W from 3.65 to 2.44 Å", "S–W from 4.09 to 2.56 Å", "S–W from 4.09 to 2.60 Å"], "largest_move_of_a_sheet_atom_A": 1.75, "cell_moment_muB": {"r²SCAN+rVV10": 1.0, "HSE06+rVV10": 1.0, "rev-vdW-DF2": 1.0, "RPBE": 1.0}, "highest_filled_and_lowest_empty_level_from_the_upper_vacuum_eV": {"r²SCAN+rVV10": [-5.07, -4.65], "HSE06+rVV10": [-5.33, -4.54]}, "energy_of_bending_the_sheet_alone_eV": 3.51}, "lower_minimum_with_an_atom_of_the_sheet_out_of_its_place": {"under_the_deepest_that_counts_eV": 0.47, "height_A": 2.28, "from_the_axis_A": 2.58, "nearest_neighbours_A": {"S": [2.85, 2.97, 3.09], "W": [2.89, 2.97, 3.05]}, "sheet_bonds_opened": ["S–W from 2.39 to 3.80 Å", "S–W from 2.51 to 4.96 Å"], "sheet_bonds_made": ["S–W from 3.65 to 2.37 Å", "S–W from 4.74 to 2.47 Å"]}, "path": {"about": "From above to below, in r²SCAN+rVV10, without the finer mesh. Energies count from the landing from above, and the images' include the smearing's entropy.", "steps": [{"minimum_eV": 0.0, "height_A": 2.28, "nearest_neighbours_A": {"S": [2.72, 2.8], "W": [2.83, 2.98, 3.18, 3.7]}}, {"hop": "not climbed, as it looked far lower than the highest"}, {"minimum_eV": 0.3, "height_A": 2.41, "nearest_neighbours_A": {"S": [2.57, 2.66, 2.77], "W": [2.91, 3.18, 3.21]}}, {"hop": "not climbed, as it looked far lower than the highest"}, {"minimum_eV": 0.27, "height_A": 2.35, "nearest_neighbours_A": {"S": [2.75, 2.81, 3.08], "W": [2.76, 3.07, 3.1]}}, {"hop": "not climbed, as it looked far lower than the highest"}, {"minimum_eV": -0.47, "height_A": 2.28, "nearest_neighbours_A": {"S": [2.85, 2.97, 3.09], "W": [2.89, 2.97, 3.05]}}, {"hop": "not climbed, as it looked far lower than the highest"}, {"minimum_eV": 0.18, "height_A": 2.38, "nearest_neighbours_A": {"S": [2.52, 2.73, 2.88, 2.95], "W": [2.85, 3.24, 3.32]}}, {"hop": "not climbed, as it looked far lower than the highest"}, {"minimum_eV": 0.56, "height_A": 2.22, "nearest_neighbours_A": {"S": [2.59, 2.71, 2.79, 2.97], "W": [2.82, 3.26, 3.55]}}, {"hop": "climbed", "top_eV": 3.58, "images_height_A": [2.22, 1.96, 1.52, 0.66, 0.03, -0.86, -1.57, -1.92, -2.22], "images_eV": [0.56, 1.06, 2.7, 3.58, 3.41, 3.52, 2.63, 1.21, 0.56], "images_cell_moment_muB": [1.0, 1.0, 1.0, 1.0, 1.0, 1.0, 1.0, 1.0, 1.0], "its_dips_relaxed": [{"minimum_eV": 3.4, "height_A": 0.0, "nearest_neighbours_A": {"W": [2.67, 2.76, 2.95, 3.14], "S": [2.84, 2.84, 2.88, 2.88, 3.08, 3.08]}}]}, {"minimum_eV": 0.56, "height_A": -2.22, "nearest_neighbours_A": {"S": [2.59, 2.71, 2.79, 2.97], "W": [2.82, 3.26, 3.55]}}, {"hop": "not climbed, as it looked far lower than the highest"}, {"minimum_eV": 0.18, "height_A": -2.38, "nearest_neighbours_A": {"S": [2.52, 2.73, 2.88, 2.95], "W": [2.85, 3.24, 3.32]}}, {"hop": "not climbed, as it looked far lower than the highest"}, {"minimum_eV": -0.47, "height_A": -2.28, "nearest_neighbours_A": {"S": [2.85, 2.97, 3.09], "W": [2.89, 2.97, 3.05]}}, {"hop": "not climbed, as it looked far lower than the highest"}, {"minimum_eV": 0.58, "height_A": -2.51, "nearest_neighbours_A": {"S": [2.57, 2.75, 2.9, 2.94], "W": [2.89, 3.01, 3.3]}}, {"hop": "not climbed, as it looked far lower than the highest"}, {"minimum_eV": 0.3, "height_A": -2.41, "nearest_neighbours_A": {"S": [2.57, 2.66, 2.77], "W": [2.91, 3.18, 3.21]}}, {"hop": "not climbed, as it looked far lower than the highest"}, {"minimum_eV": 0.0, "height_A": -2.28, "nearest_neighbours_A": {"S": [2.72, 2.8], "W": [2.83, 2.98, 3.18, 3.7]}}], "crosses_this_far_from_the_axis_A": 3.4}, "structures": {"about": "Cartesian positions in Å, from r²SCAN+rVV10, of the guest and of 24 of the sheet's atoms about its way.", "cell": [[14.265, 8.236, 0.0], [-14.265, 8.236, 0.0], [0.0, 0.0, 17.0]], "empty": ["W 3.91 -3.17 0.00", "W 2.15 -0.56 0.00", "S 3.81 -1.35 1.55", "S 3.81 -1.35 -1.55", "W 5.47 -0.45 0.00", "W -0.69 -0.40 0.00", "W -2.21 2.18 0.00", "S -2.34 4.01 1.55", "S -2.34 4.01 -1.55", "W 0.59 2.14 0.00", "S 2.17 1.25 1.56", "S 2.17 1.25 -1.56", "W -0.79 4.97 0.00", "S 0.74 3.97 1.55", "S 0.74 3.97 -1.55", "W 3.87 2.24 0.00", "S 5.49 1.37 1.55", "S 5.49 1.37 -1.55", "W 2.35 4.97 0.00", "S 3.93 4.07 1.55", "S 3.93 4.07 -1.55", "W 0.79 -3.00 0.00", "S -2.14 -1.23 1.59", "S -2.14 -1.23 -1.59"], "landing_from_above": ["Y -0.57 0.77 2.24", "W 3.89 -3.17 0.03", "W 2.13 -0.49 0.04", "S 3.80 -1.35 1.59", "S 3.79 -1.34 -1.51", "W 5.46 -0.45 0.03", "W -0.50 -0.78 -0.14", "W -2.14 2.32 -0.05", "S -2.32 4.09 1.53", "S -2.34 4.11 -1.60", "W 0.54 2.31 -0.06", "S 2.10 1.31 1.61", "S 2.15 1.28 -1.54", "W -0.79 5.06 -0.03", "S 0.73 4.07 1.54", "S 0.75 4.09 -1.60", "W 3.85 2.26 0.03", "S 5.47 1.37 1.58", "S 5.46 1.37 -1.52", "W 2.35 5.01 0.00", "S 3.92 4.10 1.57", "S 3.94 4.07 -1.54", "W 0.74 -3.11 -0.02", "S -2.12 -1.36 1.53", "S -2.24 -1.36 -1.64"], "top_of_the_path": ["Y 2.67 2.13 0.70", "W 3.92 -3.11 0.00", "W 1.99 -0.83 0.00", "S 3.79 -1.24 1.56", "S 3.80 -1.23 -1.55", "W 5.54 -0.45 0.01", "W -0.63 -0.74 -0.01", "W -2.36 2.39 -0.02", "S -2.36 4.10 1.60", "S -2.34 4.13 -1.61", "W 0.01 2.11 -0.01", "S 0.63 0.43 1.67", "S 0.72 0.49 -1.63", "W -0.79 5.00 0.02", "S 0.75 3.92 1.58", "S 0.78 3.91 -1.47", "W 5.26 2.94 0.05", "S 5.82 1.27 1.65", "S 5.78 1.30 -1.58", "W 2.31 5.16 0.08", "S 3.97 4.31 1.65", "S 3.86 4.15 -1.47", "W 0.86 -3.13 -0.03", "S -2.31 -1.36 1.56", "S -2.30 -1.35 -1.61"]}, "run_times": ["relaxation with r²SCAN+rVV10 in our DFT code (3 atoms): 5 s on 8 vCPUs (AMD EPYC).", "starting structures, relaxed by the learned potential PET-MAD-S 1.6 (77 atoms): 58 s on 4 vCPUs (AMD EPYC).", "r²SCAN+rVV10 relaxations in our DFT code, with searches for lower electronic states, 28 runs (77 to 78 atoms): 67 to 604 s each on 16 vCPUs (AMD EPYC, Intel Xeon).", "a search for resting places and paths, by the learned potential PET-MAD-S 1.6 (78 atoms): 2,096 s on 8 vCPUs (Intel Xeon).", "r²SCAN+rVV10 climbing elastic band in our DFT code, with a search for lower electronic states at its top (78 atoms): 1,971 s on 16 vCPUs (Intel Xeon).", "single points in our DFT code, with searches for lower electronic states, by r²SCAN+rVV10, rev-vdW-DF2, RPBE, 4 runs (1 to 78 atoms): 49 to 501 s each on 16 vCPUs (AMD EPYC).", "HSE06+rVV10 single point in our DFT code, started from r²SCAN+rVV10's, with searches for lower electronic states, 2 runs (78 atoms): 25 to 32 s each on one H100.", "single points in our DFT code, with searches for lower electronic states, by r²SCAN+rVV10 (77 atoms): 66 s on 16 vCPUs (AMD EPYC).", "HSE06+rVV10 single point in our DFT code, started from r²SCAN+rVV10's, with searches for lower electronic states, 2 runs (1 to 77 atoms): 14 to 27 s each on one H200.", "r²SCAN+rVV10 relaxation of the solid metal in our DFT code (2 atoms): 35 s on 8 vCPUs (AMD EPYC)."]}